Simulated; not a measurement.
{"film": "amorphous TiO₂", "guest": "In", "charge": "+3", "method": "Plane-wave PAW DFT in our DFT code, at Γ, in fixed periodic cells with one added atom of the guest. Many starts were proposed by a learned potential, and r²SCAN found every structure here, with a cutoff of 330 eV, coarse grids and a held total spin. Energies are single points at those structures, with a free spin and the program's search for lower electronic states, in r²SCAN, r²SCAN+rVV10 and PBEsol at 570 eV, and in HSE06 and DD-PBE0 at 510 eV. (The cutoffs are smooth, and the program's warnings quote their upper ends, 10% higher.) Another method may prefer another site, spin or path than r²SCAN's. DD-PBE0 is PBE0 with 1/ε∞ of exact exchange, here 0.18. A full shell with a wide gap was tested for a magnetic state only in r²SCAN. There is no spin–orbit coupling, and no thermal or zero-point term. A cell's highest filled and lowest empty Kohn–Sham levels are given where they lie at the guest, shifted for its images, which can put them outside the gap.", "cells": "The film is modelled by 6 periodic cells, with no surface, which were chosen from 8 for a low energy and a wide gap. First the learned potential PET-MAD-S 1.6 quenched them from the melt at a median rate of about 50 K/ps, with springs to keep hot anions from pairing. r²SCAN, in an earlier build of our DFT code, then aged each by keeping whichever of over 100 local disturbances lowered it, and r²SCAN+rVV10 relaxed it to zero stress. This record uses 3 of them.", "check_against_measurements": "This film and charge haven't been checked. In the method's main check, which it missed, singly charged ions' barriers in SiO₂ and As₂Se₃ were about a quarter too low. Six looser comparisons were from 56% too low to 31% too high, and four disputed or doubtful measurements were missed by factors of 2 to 9.", "known_errors": "Cells' barriers scatter by a median 21% of their mean. A missed chain leaves a barrier too high, and a missed site too low. Searched twice as hard from another seed, 11 barriers under 2.8 eV moved by a mean of 7% (37% at worst). Higher ones are usually too high: 11 moved by a mean of 12% (39% at worst), mostly downwards. The RPA, at r²SCAN's structures, differed from 113 full shells' barriers by a mean of 4%, and VASP's r²SCAN from 14 barriers by 1%. In cells four times as large, 9 barriers at charge +1 moved by a mean of 1.4%, and 3 other saddles weren't found again. Real films have rarer and deeper traps, and other defects, than a few small cells do.", "film_alone": {"atoms_in_a_cell": {"O": 72, "Ti": 36}, "density_g_per_cm3": 3.83, "r²SCAN_permittivity_at_Γ_as_a_median_of_three_cells": {"static": 33.0, "optical": 5.44}, "gap_at_Γ_eV": {"r²SCAN": 3.01, "r²SCAN+rVV10": 3.01, "PBEsol": 2.63, "HSE06": 4.2, "DD-PBE0": 4.3}}, "definitions": "A cell's barrier is the highest top on the lowest chain of hops found that takes the guest from its lowest site to a site at least 10 Å away, and counts from the lowest site. The search, in r²SCAN, pulled the guest from the low sites in many directions, ran elastic bands between some of them, converged the saddles that mattered, and relaxed to both sides of each. The other methods were run only at the first site and r²SCAN's one or two highest tops, so they can miss their own highest. It's that atom's own barrier, with no field and no other defect. The charge is the whole cell's, and the barrier has no correction for its images. The film's strain energy is that of its atoms as they stand, with the guest taken away, over the untouched film. Its lasting change compares the last site with the first, each emptied and relaxed. Two of the film's atoms count as bonded up to 0.33 Å over their covalent radii's sum, unless both are Si, Ge, B or P and they share two or more N, O or C neighbours. A bond is listed as broken or made only if their distance also changes by over 0.5 Å, and a metal's contacts with metals, Si or Ge aren't listed.", "this_charge's_mean_energy_over_the_stablest_at_mid-gap_eV": {"r²SCAN": 0.0, "HSE06": 0.0}, "methods_spread_percent_of_r²SCAN's": 11, "methods_agree_on_the_cells'_order": false, "by_cell": {"cell 1": {"search": "7 paths that a learned potential proposed, 275 pulls and 11 bands met 119 sites and 31 converged saddles, in 10,921 force calls, of which the last 4,961 gained little or nothing.", "r²SCAN": {"lowest_site": {"film's_bonds_changed": {"broken": {"Ti–O": 4}, "made": {"Ti–O": 3}}, "neighbours_Å": "O 2.05, O 2.09, O 2.10, O 2.11", "guest's_Bader_charge_e": 2.01, "cell's_moment_μB": 0, "film's_strain_energy_eV": 3.0, "atoms_within_3.6_Å_of_the_guest_xyz": "O -0.76 -0.83 -1.72; O 0.29 -1.21 1.69; O 1.77 1.12 0.15; O -0.66 1.81 0.85; O -2.97 0.41 0.48; O -1.78 2.00 -1.44; O 2.56 -0.65 -1.64; Ti 0.76 3.07 0.91; O 0.50 0.89 3.20; O -2.16 -1.23 2.30; Ti -1.76 0.66 -2.89; Ti -2.50 2.38 0.33; Ti -0.52 -0.75 3.38; O -0.11 1.52 -3.15; O 0.60 3.31 -1.03; Ti 3.05 0.87 1.58; Ti -0.69 -2.57 -2.36"}, "highest_top": {"distance_from_the_lowest_site_Å": 6.9, "film's_bonds_changed_since_then": {"broken": {"Ti–O": 11}, "made": {"Ti–O": 13}}, "neighbours_Å": "O 1.98, O 2.19, O 2.25, O 2.31, O 2.36", "guest's_Bader_charge_e": 1.98, "cell's_moment_μB": 0, "film's_strain_energy_eV": 5.15, "atoms_within_3.6_Å_of_the_guest_xyz": "O -1.37 -1.42 0.21; O 2.10 0.03 -0.59; O 1.02 1.82 0.84; O -0.71 0.27 2.18; O -0.19 1.79 -1.53; Ti 1.61 1.78 -1.16; O -1.91 -0.47 -1.84; O 0.42 -2.30 1.68; O -1.68 2.36 0.66; Ti -1.32 -1.65 2.12; O 0.68 -0.14 -3.03; O 2.34 -0.38 2.32; Ti -0.38 2.73 1.90; Ti -3.16 -1.05 -0.51; Ti 2.44 1.35 2.09; Ti -1.09 -0.24 -3.36"}, "hops": [{"top_eV": 2.85, "neighbours_at_the_top_Å": "O 2.04, O 2.08, O 2.10, O 2.24, O 2.26", "next_site_eV": 1.6, "neighbours_there_Å": "O 2.04, O 2.08, O 2.11, O 2.15, O 2.44, O 2.60", "guest_moves_Å": 3.3, "film's_largest_move_Å": 2.2, "lesser_sites_passed": 2}, {"top_eV": 2.95, "neighbours_at_the_top_Å": "O 1.95, O 1.97, O 2.06", "next_site_eV": 1.4, "neighbours_there_Å": "O 2.08, O 2.08, O 2.15, O 2.17, O 2.23, O 2.23", "guest_moves_Å": 2.4, "film's_largest_move_Å": 1.1}, {"top_eV": 3.07, "neighbours_at_the_top_Å": "O 2.04, O 2.08, O 2.09, O 2.17, O 2.27, O 2.46", "next_site_eV": 0.67, "neighbours_there_Å": "O 2.06, O 2.08, O 2.30, O 2.32, O 2.42, O 2.45, O 2.63", "guest_moves_Å": 3.3, "film's_largest_move_Å": 3.1, "lesser_sites_passed": 3}, {"top_eV": 1.96, "neighbours_at_the_top_Å": "O 2.06, O 2.10, O 2.20, O 2.25, O 2.32", "next_site_eV": 0.58, "neighbours_there_Å": "O 2.08, O 2.09, O 2.18, O 2.18, O 2.28, O 2.60", "guest_moves_Å": 0.8, "film's_largest_move_Å": 1.3, "lesser_sites_passed": 3}, {"top_eV": 3.16, "neighbours_at_the_top_Å": "O 1.98, O 2.19, O 2.25, O 2.31, O 2.36", "next_site_eV": 0.86, "neighbours_there_Å": "O 2.10, O 2.10, O 2.10, O 2.12, O 2.22, O 2.28", "guest_moves_Å": 3.9, "film's_largest_move_Å": 1.3, "lesser_sites_passed": 2}, {"top_eV": 1.96, "neighbours_at_the_top_Å": "O 2.04, O 2.08, O 2.09, O 2.23, O 2.50, O 2.57", "next_site_eV": 1.82, "neighbours_there_Å": "O 2.10, O 2.10, O 2.12, O 2.15, O 2.27, O 2.32", "guest_moves_Å": 2.0, "film's_largest_move_Å": 0.4}], "film's_bonds_changed_at_the_end": {"broken": {"Ti–O": 8}, "made": {"Ti–O": 7}}, "lasting_change_in_the_film_eV": 0.28}}, "cell 2": {"search": "8 paths that a learned potential proposed, 228 pulls and 9 bands met 96 sites and 24 converged saddles, in 7,677 force calls, of which the last 3,664 gained little or nothing.", "r²SCAN": {"lowest_site": {"film's_bonds_changed": "none", "neighbours_Å": "O 2.06, O 2.10, O 2.16, O 2.22, O 2.24, O 2.46", "guest's_Bader_charge_e": 2.02, "cell's_moment_μB": 0, "film's_strain_energy_eV": 2.86, "atoms_within_3.6_Å_of_the_guest_xyz": "O -0.42 -0.66 -1.91; O 0.49 0.83 1.87; O 1.17 -1.81 0.12; O -0.13 2.18 -0.41; O -1.63 -0.74 1.34; O 1.88 0.40 -1.53; O 2.89 0.12 0.69; Ti -0.11 2.82 1.31; O -1.30 -2.79 -0.68; Ti 2.90 -1.22 -0.68; Ti 1.13 -0.53 -3.01; Ti -1.57 0.37 2.86; O -1.84 2.03 1.83; O -1.93 1.39 -2.34; Ti 2.31 0.50 2.45; Ti -0.44 2.51 -2.32; Ti 0.40 -3.44 0.18; Ti -1.41 -2.21 -2.43; Ti -2.40 -2.51 0.94"}, "highest_top": {"distance_from_the_lowest_site_Å": 5.2, "film's_bonds_changed_since_then": {"broken": {"Ti–O": 2}, "made": {"Ti–O": 1}}, "neighbours_Å": "O 1.98, O 2.09, O 2.12, O 2.31, O 2.32", "guest's_Bader_charge_e": 1.96, "cell's_moment_μB": 0, "film's_strain_energy_eV": 3.99, "atoms_within_3.6_Å_of_the_guest_xyz": "O -1.59 1.19 -0.08; O 1.87 0.67 0.65; O -1.02 -1.61 -0.92; O 0.95 1.19 -1.73; O 0.45 -1.56 1.65; Ti 1.71 -0.36 2.24; O 0.11 0.86 2.75; O -2.14 -0.86 1.75; O 1.74 -2.24 -0.76; Ti 2.75 0.48 -0.99; Ti 0.18 -3.03 -0.02; Ti -1.85 -0.84 -2.42; Ti -2.88 0.82 1.19; O 0.43 3.23 -0.31; O -0.46 -0.17 -3.30; Ti -1.49 3.18 -0.16; O 2.35 -0.57 -2.54"}, "hops": [{"top_eV": 2.67, "neighbours_at_the_top_Å": "O 2.08, O 2.09, O 2.14, O 2.23, O 2.31, O 2.34, O 2.58", "next_site_eV": 2.01, "neighbours_there_Å": "O 2.04, O 2.13, O 2.13, O 2.15, O 2.26, O 2.56", "guest_moves_Å": 4.4, "film's_largest_move_Å": 2.4, "lesser_sites_passed": 6}, {"top_eV": 2.73, "neighbours_at_the_top_Å": "O 1.98, O 2.09, O 2.12, O 2.31, O 2.32", "next_site_eV": 1.27, "neighbours_there_Å": "O 2.02, O 2.09, O 2.10, O 2.15, O 2.30", "guest_moves_Å": 3.9, "film's_largest_move_Å": 2.2, "lesser_sites_passed": 4}, {"top_eV": 2.28, "neighbours_at_the_top_Å": "O 2.01, O 2.07, O 2.11, O 2.18, O 2.65", "next_site_eV": 1.61, "neighbours_there_Å": "O 2.03, O 2.09, O 2.10, O 2.15", "guest_moves_Å": 3.1, "film's_largest_move_Å": 0.6, "lesser_sites_passed": 1}, {"top_eV": 1.97, "neighbours_at_the_top_Å": "O 2.01, O 2.05, O 2.12, O 2.23", "next_site_eV": 1.39, "neighbours_there_Å": "O 2.10, O 2.20, O 2.21, O 2.21, O 2.28, O 2.41, O 2.52", "guest_moves_Å": 2.0, "film's_largest_move_Å": 0.7}, {"top_eV": 2.31, "neighbours_at_the_top_Å": "O 2.01, O 2.04, O 2.08", "next_site_eV": 1.92, "neighbours_there_Å": "O 2.13, O 2.18, O 2.20, O 2.32, O 2.32", "guest_moves_Å": 2.5, "film's_largest_move_Å": 0.7}, {"top_eV": 2.33, "neighbours_at_the_top_Å": "O 2.07, O 2.09, O 2.19, O 2.34, O 2.35", "next_site_eV": 2.33, "neighbours_there_Å": "O 2.07, O 2.09, O 2.18, O 2.31, O 2.32", "guest_moves_Å": 1.1, "film's_largest_move_Å": 0.4}], "film's_bonds_changed_at_the_end": {"broken": {"Ti–O": 5}, "made": {"Ti–O": 2}}, "lasting_change_in_the_film_eV": 0.0}}, "cell 3": {"search": "12 paths that a learned potential proposed, 1494 pulls and 35 bands met 483 sites and 135 converged saddles, in 53,021 force calls, of which the last 9,509 gained little or nothing. It had gone on from a lower site that was found after it first ended.", "r²SCAN": {"lowest_site": {"film's_bonds_changed": {"broken": {"Ti–O": 20}, "made": {"Ti–O": 23}}, "neighbours_Å": "O 2.14, O 2.20, O 2.23, O 2.23, O 2.23, O 2.38", "guest's_Bader_charge_e": 2.06, "cell's_moment_μB": 0, "film's_strain_energy_eV": 2.16, "atoms_within_3.6_Å_of_the_guest_xyz": "O 1.08 1.44 -1.16; O -1.25 -0.44 1.76; O 0.86 -2.00 -0.46; O -1.16 0.42 -1.85; O 1.54 0.26 1.60; O -1.28 1.92 0.58; O -1.61 -2.12 -0.33; O 1.03 -0.53 -2.91; Ti -1.73 1.25 2.34; O 0.42 -2.24 2.26; Ti 0.20 1.36 -2.90; Ti -0.44 -3.20 0.73; O -3.40 -0.12 -0.39; Ti 1.17 -2.34 -2.42; Ti 2.08 -1.34 2.58"}, "highest_top": {"distance_from_the_lowest_site_Å": 11.2, "film's_bonds_changed_since_then": {"broken": {"Ti–O": 6}, "made": {"Ti–O": 7}}, "neighbours_Å": "O 1.98, O 2.04, O 2.04, O 2.25, O 2.30", "guest's_Bader_charge_e": 1.94, "cell's_moment_μB": 0, "film's_strain_energy_eV": 3.98, "atoms_within_3.6_Å_of_the_guest_xyz": "O -0.74 -1.69 0.75; O -0.34 1.46 -1.38; O 1.25 1.34 0.91; O -0.94 0.40 2.00; O -1.39 -0.91 -1.59; Ti 0.92 2.70 -0.38; O 0.98 -0.99 -2.52; Ti 0.65 0.85 2.84; Ti -0.39 0.51 -3.06; Ti -2.67 -1.79 -0.20; Ti -0.39 -2.45 -2.08; O 2.22 -0.25 2.40; Ti -1.50 -1.33 2.71; Ti 0.13 -3.37 0.90; O -0.66 3.39 0.66"}, "hops": [{"top_eV": 2.37, "neighbours_at_the_top_Å": "O 2.12, O 2.14, O 2.16, O 2.20, O 2.22, O 2.36", "next_site_eV": 1.79, "neighbours_there_Å": "O 2.14, O 2.14, O 2.15, O 2.17, O 2.19, O 2.36", "guest_moves_Å": 2.3, "film's_largest_move_Å": 1.8, "lesser_sites_passed": 1}, {"top_eV": 3.3, "neighbours_at_the_top_Å": "O 1.98, O 2.02, O 2.06, O 2.07, O 2.62", "next_site_eV": 2.33, "neighbours_there_Å": "O 2.03, O 2.05, O 2.07, O 2.11, O 2.38", "guest_moves_Å": 4.8, "film's_largest_move_Å": 1.3, "lesser_sites_passed": 4}, {"top_eV": 3.04, "neighbours_at_the_top_Å": "O 1.98, O 2.00, O 2.16, O 2.25, O 2.38", "next_site_eV": 2.62, "neighbours_there_Å": "O 2.02, O 2.14, O 2.18, O 2.27, O 2.31, O 2.38, O 2.49", "guest_moves_Å": 2.4, "film's_largest_move_Å": 0.8, "lesser_sites_passed": 1}, {"top_eV": 3.12, "neighbours_at_the_top_Å": "O 2.07, O 2.09, O 2.10, O 2.14, O 2.37, O 2.60", "next_site_eV": 2.63, "neighbours_there_Å": "O 2.07, O 2.11, O 2.21, O 2.22, O 2.25", "guest_moves_Å": 1.7, "film's_largest_move_Å": 1.3, "lesser_sites_passed": 1}, {"top_eV": 2.97, "top_is": "the highest point of a pull or a band, as no saddle converged", "neighbours_at_the_top_Å": "O 2.08, O 2.14, O 2.14, O 2.15, O 2.33", "next_site_eV": 2.09, "neighbours_there_Å": "O 2.04, O 2.07, O 2.15, O 2.23, O 2.33", "guest_moves_Å": 0.1, "film's_largest_move_Å": 0.8}, {"neighbours_at_the_top_Å": "O 1.98, O 2.04, O 2.04, O 2.25, O 2.30", "next_site_eV": 2.41, "neighbours_there_Å": "O 2.07, O 2.11, O 2.15, O 2.16, O 2.24, O 2.65", "guest_moves_Å": 5.2, "film's_largest_move_Å": 1.1, "lesser_sites_passed": 4}], "film's_bonds_changed_at_the_end": {"broken": {"Ti–O": 8}, "made": {"Ti–O": 8}}, "lasting_change_in_the_film_eV": 0.95}}}, "doubts": ["Some of these results are doubtful; see the notes after them."], "notes_on_the_results": {"doubts": ["In cell 1 the guest leaves the film damaged, so a lower way probably exists, which may be a collective one.", "In cell 3 the guest leaves the film damaged, so a lower way probably exists, which may be a collective one."]}, "run_times": ["further relaxations at one charge, in r²SCAN at the searches' cutoff, in our DFT code, 3 runs (109 atoms): 1,114 to 1,745 s each on 8 vCPUs (AMD EPYC, AMD EPYC 9755, Intel Xeon).", "a stretch of the search for hops, in r²SCAN at the searches' cutoff, in our DFT code, 7 runs (109 atoms): 3,842 to 8,315 s each on 16 vCPUs (AMD EPYC, Intel Xeon).", "searches for saddles and their ends with a learned potential, and not DFT, 8 runs (109 atoms): 585 to 797 s each on one shared H100.", "saddles from proposed paths, in r²SCAN at the searches' cutoff, in our DFT code, 3 runs (109 atoms): 2,343 to 3,472 s each on 8 vCPUs (AMD EPYC).", "bands that could complete a lower chain, in r²SCAN at the searches' cutoff, in our DFT code, 4 runs (109 atoms): 23 to 57 s each on one H100.", "single points in r²SCAN, with the search for lower states, in our DFT code, 12 runs (108 to 109 atoms): 135 to 598 s each on 8 vCPUs (AMD EPYC, AMD EPYC 9755, Intel Xeon).", "single points in r²SCAN, then r²SCAN+rVV10, then PBEsol, with the search for lower states, in our DFT code, 8 runs (109 atoms): 99 to 333 s each on 8 vCPUs (AMD EPYC, AMD EPYC 9755, Intel Xeon).", "single points in HSE06, then DD-PBE0, with the search for lower states, in our DFT code, 8 runs (109 atoms): 15 to 28 s each on one H100.", "relaxations of the film with the guest taken out, in r²SCAN at the searches' cutoff, in our DFT code, 4 runs (108 atoms): 159 to 536 s each on 4 vCPUs (AMD EPYC 9755, Intel Xeon).", "a stretch of the search for hops, in r²SCAN at the searches' cutoff, in our DFT code, 4 runs (109 atoms): 311 to 2,928 s each on one H100.", "saddles from proposed paths, in r²SCAN at the searches' cutoff, in our DFT code (109 atoms): 104 s on one H100."]}